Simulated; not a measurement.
{"formula": "Y3Te2Se2", "space_group": "C2/m", "property": "electric field gradients and quadrupole couplings", "method": {"name": "r²SCAN+rVV10", "program": "dft", "known_error": "In our tests on 74 crystals, 83 quadrupole couplings of various elements lay typically 10% from the measured ones, and within 25% four times in five, though small ones can be far off."}, "notes": ["The gradients are for atoms at rest. Vzz is the tensor's principal value of largest size. A site's number counts its element's sites in the structure's order.", "Spin–orbit coupling is left out, which can move the gradients at and beside Te. In our tests it moved some heavy elements' by next to nothing, and Bi's in Bi₂Se₃ by over half."], "caution": "Some of these results are doubtful; see the notes after them.", "structure": {"cell": {"a": 13.653, "b": 4.125, "c": 7.355, "beta": 98.69}, "sites": [["Y", "2a", 0, 0, 0], ["Y", "4i", 0.2459, 0, 0.7544], ["Te", "4i", 0.1172, 0, 0.3807], ["Se", "4i", 0.3725, 0, 0.1104]], "relaxed_in": "r²SCAN+rVV10", "starting_structure": "a calculated one from the Alexandria database"}, "values": {"sites": {"Y1": {"Vzz_1e21_V_per_m2": -1.46, "asymmetry": 0.07}, "Y2": {"Vzz_1e21_V_per_m2": 0.7, "asymmetry": 0.99}, "Te": {"Vzz_1e21_V_per_m2": -3.86, "asymmetry": 0.54}, "Se": {"Vzz_1e21_V_per_m2": -3.07, "asymmetry": 0.57, "Vzz_axis": "towards a neighbouring Y"}}}, "ground_state": {"method": "r²SCAN+rVV10", "program": "dft", "energy_above_hull_meV_per_atom": 6, "magnetic_order": "none"}, "notes_on_the_results": {"notes": ["By Löwdin's projections, Se's p orbital along the axis of Vzz holds 1.60 electrons, and the two across it 1.57 each on average. These counts move charge from anions to cations, so they compare only between sites with like neighbours, and to about 0.03 electron. In our tests an imbalance of under 0.2 electron followed the gradient poorly.", "At Y1, Y2 and Te, a coarser mesh of k-points may change the gradient by up to a quarter, or by 0.04 × 10²¹ V/m² where it is small.", "Where the asymmetry is near 1, Vzz's sign and axis say little."]}, "run_times": {"this_property": ["r²SCAN+rVV10 single point with electric field gradients, 2 runs (7 atoms): 19 s (1,024 k-points) and 27 s (2,000 k-points) on 16 vCPUs (AMD EPYC).", "r²SCAN+rVV10 single point (7 atoms, 432 k-points): 14 s on 16 vCPUs (AMD EPYC).", "Together these used 16 vCPU-minutes."]}}